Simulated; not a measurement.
{"formula": "La2Y3Mg2", "space_group": "Cmmm", "property": "plasma frequency and Fermi velocity", "method": {"name": "r²SCAN", "program": "The DFT code and BoltzTraP2 26.3.1", "known_error": "In our tests on 28 metals, its plasma frequencies missed the measured ones by 13% in the median and were mostly too high, most of all in the magnets Fe and FeSn, at 1.7 and 2.6 times the measured."}, "notes": ["BoltzTraP2 interpolated the bands from 441 irreducible k-points. The sums over the Fermi surface are at 300 K, without spin–orbit coupling. The plasma frequency is Drude's, unscreened. All electrons are taken to have one mean free path λ, which isn't calculated. Correlations that make electrons heavier are left out.", "These are the figures of the magnetic order that is given, and can change much with that order.", "The remaining notes are on the crystal's structure and ground state.", "r²SCAN can give a metal moments that are too large, or that the real one lacks, and can choose the wrong order."], "values": {"plasma_frequency_eV": 2.56, "rms_fermi_velocity_1e5_m_per_s": 2.85, "resistivity_times_mean_free_path_1e-16_ohm_m2": 23.3, "lowest_plasma_frequency_eV": 0.83, "highest_plasma_frequency_eV": 3.3, "resistivity_times_mean_free_path_along_best_axis_1e-16_ohm_m2": 14.5, "resistivity_times_mean_free_path_along_worst_axis_1e-16_ohm_m2": 183}, "structure": {"cell": {"a": 3.846, "b": 30.233, "c": 3.81}, "sites": [["La", "4i", 0, 0.2069, 0], ["Y", "2c", 0.5, 0, 0.5], ["Y", "4i", 0, 0.0767, 0], ["Mg", "4j", 0, 0.3633, 0.5]], "relaxed_in": "r²SCAN", "starting_structure": "a calculated one from the Alexandria database"}, "ground_state": {"method": "r²SCAN", "program": "dft", "energy_above_hull_meV_per_atom": 64, "magnetic_order": "antiferromagnetic"}, "notes_on_the_results": {"notes": ["The plasma frequency is 3.30 eV along a, 2.84 along c and 0.83 along b, with a root mean square of 2.56. On their own k-mesh, these sums have 0.98 states per eV and atom at the Fermi level.", "The resistivity times λ is 14.5 × 10⁻¹⁶ Ω m² along a, 18.3 along c and 183 along b, with a harmonic mean of 23.3."]}, "run_times": {"this_property": ["r²SCAN single point with band energies, 5 runs (7 atoms, 400 k-points, spin-polarised): from 29 s (bands at 75 k-points) to 73 s (bands at 320 k-points) on 16 vCPUs (AMD EPYC), summing to 4.1 min.", "BoltzTraP2, band interpolation and Boltzmann transport, 3 runs (7 atoms, 12 bands): from 2 s (75 irreducible k-points) to 5 s (441 irreducible k-points) on 4 vCPUs (AMD EPYC), summing to 10 s.", "Together these used 66 vCPU-minutes."]}}